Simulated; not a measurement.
{"formula": "WAl2", "space_group": "P6_422", "property": "surface energy and work function", "of": {"face": "(1 1 -2 1)", "termination": "WAl2, with WAl2 at 0.38 Å and WAl2 at 0.76 Å beneath it as cut"}, "method": {"name": "r²SCAN on a slab", "program": "dft", "known_error": "In our r²SCAN tests, work functions were 0.2 eV too low on average and up to 0.7 (37 faces of 16 crystals), and five elements' mean surface energies within 21% of measurement; compounds' are untested."}, "notes": ["The surface stress is rough: in our test on one face of a metal, it went from 0.8 to 1.9 N/m with the mesh and the thickness.", "The cut breaks 26.6 W–Al (2.65 to 2.80 Å), 13.3 Al–Al (2.66 to 2.82 Å) and 6.7 W–W (3.30 Å) bonds per nm², for the two new faces together.", "The slab is bare and stoichiometric. A learned potential (PET-OMat) chose its cut and starting positions, from which r²SCAN relaxed it, with its middle held. A reconstruction may have been missed, and no other thickness was tried.", "The values leave out spin–orbit coupling.", "The remaining notes are on the crystal's structure and ground state.", "A real form can lie above another if it is made at high pressure or temperature. DFT can also misrank two forms, as r²SCAN puts rutile above anatase, and hcp Co above bcc."], "caution": "Some of these results are doubtful; see the notes after them.", "values": {"surface_energy_J_per_m2": null, "work_function_eV": 4.57, "tensile_surface_stress_averaged_over_directions_N_per_m": 2.7, "outer_atoms_move_out_from_slab_middle_A": {"Al": {"least": -0.3, "greatest": -0.17}, "W": -0.36}}, "structure": {"cell": {"a": 4.834, "c": 6.757}, "sites": [["W", "3c", 0.5, 0, 0], ["Al", "6i", 0.1685, 0.337, 0]], "relaxed_in": "r²SCAN", "starting_structure": "a calculated one from the Materials Project", "slab": {"atoms": 45, "thickness_A": 11.4, "surface_cell": {"a": 8.31, "b": 8.31, "gamma": 60.5}}}, "ground_state": {"method": "r²SCAN", "program": "dft", "energy_above_hull_meV_per_atom": 162, "magnetic_order": "none"}, "notes_on_the_results": {"notes": ["Relaxed in a learned potential, the crystal would itself distort in this face's cell. That may have lowered the surface energy by up to 0.19 J/m², so it isn't given as a value. The slab's free planes may have distorted too, so its other values are less sure.", "The remaining notes are on the crystal's structure and ground state.", "Another structure of this formula, one from Alexandria in space group Cmcm, lies 109 meV per atom below the crystal."]}, "run_times": {"this_property": ["The learned potential PET-OMat, first guess at the structure, which DFT may not use (9 atoms): 8 s on 4 vCPUs (AMD EPYC).", "The learned potential PET-OMat, screening and relaxations of candidate slabs, 3 runs (at most 112 atoms): from 58 s (1 face) to 4.7 min (14 faces) on 16 vCPUs (AMD EPYC), summing to 7.2 min.", "r²SCAN relaxation in a fixed cell, 3 runs (cell with vacuum): from 29 s (18 atoms, 64 k-points, 4 steps) to 3.8 min (45 atoms, 25 k-points, 7 steps) on 16 vCPUs (AMD EPYC), summing to 6.2 min.", "r²SCAN single point, 4 runs: from 14 s (18 atoms, 144 k-points, cell with vacuum) to 95 s (45 atoms, 49 k-points, cell with vacuum) on 16 vCPUs, summing to 3.4 min.", "r²SCAN single point, 2 runs (9 atoms): 14 s (1,440 k-points) and 52 s (1,536 k-points) on 4 vCPUs (AMD EPYC).", "Together these used 4.5 vCPU-hours.", "These runs were for 3 cuts of its faces together."]}}